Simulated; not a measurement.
{"formula": "Ga2S3", "space_group": "P6_1", "property": "point defect", "of": {"defect": "Zn on Ga's site", "site": ["Ga", "6a", 0.0055, 0.3316, 0]}, "method": {"name": "HSE06 supercell at one k-point, with the atoms held where r²SCAN left them after a search in PBEsol, and corrected for its size", "program": "VASP 6.6.1, with our DFT code for the band gap and the permittivities, and pydefect 0.10.1 for the correction", "known_error": "Only two deep acceptors' levels were checked, which were 0.06 and 0.13 eV deeper than measured; it binds localised holes less deeply than our study in r²SCAN, by up to 2 eV in the widest gaps."}, "notes": ["Only the nearest neighbours are listed, so longer bonds may be left out.", "The remaining notes are on the crystal's structure and ground state.", "The gap in r²SCAN is typically 20 to 30% too narrow, by our tests."], "caution": "Some of these results are doubtful; see the notes after them.", "values": {"host_band_gap_eV": 2.93, "stable_charges": [0, -1], "further_charges_may_be_stable": true, "transition_levels": [{"charges": "0/-1", "above_valence_band_eV": 0.53, "below_conduction_band_eV": 2.39}]}, "structure": {"cell": {"a": 6.477, "c": 18.14}, "sites": [["Ga", "6a", 0.0055, 0.3316, 0], ["Ga", "6a", 0.0183, 0.364, 0.6636], ["S", "6a", 0.0014, 0.3457, 0.872], ["S", "6a", 0.0149, 0.3337, 0.5363], ["S", "6a", 0.0138, 0.6744, 0.7113]], "relaxed_in": "r²SCAN", "starting_structure": "a calculated one from the Materials Cloud three-dimensional crystals database, as copied in the data set Massive Atomic Diversity"}, "ground_state": {"method": "r²SCAN", "program": "our DFT code", "energy_above_hull_meV_per_atom": 0, "magnetic_order": "none"}, "notes_on_the_results": {"notes": ["Charges from +1 to −1 were calculated, in a supercell of 90 atoms whose images lie 11.2 Å apart. There, at one mean-value k-point, away from Γ, VASP relaxed ten defect structures with PBEsol, and then, with r²SCAN, the best at each charge that the defect held. A relaxation stops, often at its first step in the second functional, once it is predicted to gain under 4 meV more in the first or 8 meV in the second, and that gain is counted. One that runs out of steps may have up to 50 meV left. The size correction (after Kumagai and Oba) uses a static permittivity of 8.5 to 10.9 by axis. Of two sites it is on the one that is lowest at a charge of −1, by 0.00 eV in PBEsol. Its other charges were started only there, and on another site its levels may differ.", "VASP then ran HSE06 on three of the defect's structures and on the perfect cell, with the atoms held. Those are the states that were stable in r²SCAN or might become so, and the hybrid hasn't tested any other charge. The valence-band top is the perfect cell's highest level, moved by r²SCAN's step from its k-point to the true top, and the gap of 2.9 eV is HSE06's by our DFT code.", "As the Fermi level rises through the gap, the defect's charge goes from 0 to −1. (0/−1) lies 0.53 eV above the valence-band top and 2.39 eV below the conduction-band bottom. No positive state was found to be stable in the gap (but no starting structure put a second hole into the first one's distortion).", "Counting from the valence-band top, the study from r²SCAN's energies, in the same gap, has (0/−1) at 0.80 eV. That study's energy at a charge of 0 isn't plain r²SCAN's, whose self-interaction tends to spread a carrier. The trapped hole's energy is taken from its orbital, as calculated in the same structure without that carrier.", "At a charge of −1, it has 4 S at 2.23 to 2.37 Å, where Ga had 4 S at 2.20 to 2.33 Å. At a charge of 0, with one unpaired electron and 59% of the atoms' spin on one S, it has 4 S at 2.29 to 2.35 Å, where Ga had 4 S at 2.20 to 2.33 Å.", "With self-interaction taken out, the study in r²SCAN traps a hole 0.80 eV from the valence-band top, at a charge of 0. Methods can differ by half an eV or more on such a carrier, even on one structure.", "HSE06 often makes so wide a gap too narrow, by a few tenths of an eV or, in the widest, by over 2 eV, so levels may lie further from one edge or both than is given, and one just inside the true gap may be missed."]}, "run_times": {"this_property": ["Our DFT code, r²SCAN single point (30 atoms, 32 k-points): 25 s on 4 vCPUs (AMD EPYC).", "Our DFT code, HSE06 single point with band energies (30 atoms, 32 k-points, bands at 2 k-points): 3.2 min on 32 vCPUs (AMD EPYC).", "Our DFT code, r²SCAN single point with band energies (30 atoms, 50 k-points, bands at 4 k-points): 13 s on 16 vCPUs (AMD EPYC).", "Our DFT code, r²SCAN DFPT Γ-point phonons, permittivity and Born charges with their ground state (30 atoms, 50 k-points, further k-points of its own for the field's response): 4.8 min on 16 vCPUs (AMD EPYC).", "pydefect, finite-size charge corrections, 19 runs: 2 to 3 s each on 4 vCPUs, summing to 45 s.", "Its runs, timed or not, include those on the perfect crystal, and the semilocal search for the defect's structures."]}}